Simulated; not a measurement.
{"step": "Si2Cl6* → 2 SiCl3*", "covered_by": "CO*, 4 in the cell, or 3.0 a nm²", "face": "Mo₃Si(110)", "about": "Part of a network of reactions for the thermal atomic layer deposition of Mo3Si on itself. The slab was cut from the crystal at rev-vdW-DF2's lattice (a = 4.891 Å), and is 6.7 Å thick, with its lowest 44% of atoms held and Si outermost. In rev-vdW-DF2 it had the lowest surface energy of 15 endings of 5 low-index faces that aren't polar, each in its smallest cell, at chemical potentials midway between those of the film's equilibria with its two neighbouring solids. In rev-vdW-DF2's tests of this slab with Cl, CO and an adatom, a finer k-mesh than the energies' moved an energy of adsorption by up to 0.008 eV (0.5%), a wider cell (where the site was the same) by 0.005 eV (0.3%), and more held layers by 0.05 eV (3.1%), where the percentages are of those energies' mean size.", "method": "Plane-wave PAW DFT in our DFT code. rev-vdW-DF2 made the structures and vibrations, from starts that learned potentials proposed, and r²SCAN+rVV10, optB88-vdW and RPBE are single points on those structures. optB88-vdW is close kin to rev-vdW-DF2, so their agreement shows little. RPBE has no dispersion, so it binds large fragments too weakly, to the slab and to each other. A star marks what is adsorbed. Energies are electronic, with no zero-point energy unless they say so. PET-MAD ran with D3 dispersion. The slab is Mo48Si24, with its lowest 32 atoms held, in a cell of 1.35 nm² by 25 Å, with a dipole correction. Its k-mesh is 2×2 shifted for structures and 3×3 shifted for energies, which are extrapolated from a Gaussian smearing of 0.2 eV. Each energy had a search for lower electronic states. rev-vdW-DF2's also tested for a magnet, and the other methods have spin only where it found one. In a bond or a structure the slab's atoms are marked (s) and the layer's (l), and z is from the slab's highest atom under the layer alone. Atoms count as bonded within 1.22 times the sum of their covalent radii plus 0.1 Å, and hollows of different stacking aren't told apart. Wavenumbers are with the slab held still, so by the reduced mass the stretch of a bond to one of its atoms is too low, by up to about half where that atom is much the lighter. The layer is held still too, so the stretch of a heavy atom's bond to one of its light atoms can be several times too low. The layer's copies are spectators, and whatever the equation names is added to them. Every structure has that same count, which stay whole on the slab but are arranged anew, and its energy is taken against the layer alone, as its own search arranged it, which needn't be the lowest way. What is added can squeeze the spectators into the rest of a small cell, which can cost more than on a wide face at this coverage. Only a metal atom that is added, bare or in a complex, may bond to spectators, and not if one of its ligands is their like. Any other bond to one counts as another species, and so as another step. Whether such a layer would form, or last at a process's temperature, isn't tested here. Each reactant and product is at its lowest found, in a cell of its own with the whole layer. But Si2Cl6* was sought by landing the free molecule, so a lower form may lie behind a barrier. A path may pass through such a form, and the values still count from the given one.", "the_layer_alone_in_rev-vdW-DF2": {"copies_by_their_bonds": {"C to 1 Mo": 4}}, "search": "The learned potential PET-MAD began 18 scans and 40 guesses with the bonds half made, tried tops in 112 further arrangements of the spectators, and refined the lowest. DFT tried 1 of its lowest paths, and a lower one may exist. Moves between sites, of the spectators too, are taken to be faster than the step.", "known_errors": ["Against 15 barriers of small molecules on Ru, Rh, Ir and NiAl, derived from measurements (three are those of functionals that match molecular beams, one of them RPBE), the mean absolute error was 0.41 eV (46% of the mean size) in rev-vdW-DF2, 0.50 (55%) in r²SCAN+rVV10, 0.35 (39%) in optB88-vdW and 0.16 (18%) in RPBE. On average rev-vdW-DF2 put the 7 from the gas 0.56 eV (77%) too low, the 5 splittings on the surface 0.29 eV (31%) too low and the 3 recombinations 0.28 eV (22%) too high. In rev-vdW-DF2, 29 differences between them of over 0.2 eV (0.87 on average) were 58% off, and 86% had the right sign. So rev-vdW-DF2 missed our pass mark (0.2 eV and 25%, with differences under 50% off and 85% right in sign). RPBE met it. Trends between faces are barely tested. No measured case had a halogen, a precursor or a large ligand, or was on Mo or a silicide.", "That check is of clean faces. Among spectators only two values were checked, water's binding among O on Ru and CO's barrier to burning among O on Rh (with 0.44 of a layer, against the measured 0.5), and the mean absolute error was 0.18 eV (20% of the mean size) in rev-vdW-DF2, 0.33 (37%) in r²SCAN+rVV10, 0.18 (21%) in optB88-vdW and 0.27 (30%) in RPBE. These are too few for a pass.", "A lower arrangement may exist. A fragment that is no step's reactant has seldom had such a start.", "Of 161 random states and tops on covered faces, a search twice as long from another seed found one lower by over 0.1 eV for 29 (18%), by 1.12 eV at most, and only a higher one for 25. It found one for 1 of the 2 that had none.", "In 14 random cases with no spin in the narrower cells, VASP's r²SCAN+rVV10 gave the saddles' heights over their two ends within 0.008 eV of this program's on average (1.0% of their mean size), and 0.04 eV at worst."], "outcome": "The top is a saddle that was converged on DFT's forces, with a negative curvature along its mode. DFT relaxations from its two sides gave the structures before and after it. Those could stop at 0.05 eV/Å, so either may be a shelf and no true minimum. It's the highest point of a path of several stages, not all of which DFT followed.", "top_above_the_reactants_eV": {"covered": {"rev-vdW-DF2": 0.53, "r²SCAN+rVV10": 0.98, "optB88-vdW": 0.59, "RPBE": 1.49, "range": "0.96 eV, 107% of their mean size (0.45 eV without RPBE)"}}, "top_above_the_free_molecule_eV": {"covered": {"rev-vdW-DF2": -0.14, "r²SCAN+rVV10": 0.27, "optB88-vdW": -0.27, "RPBE": 1.92, "range": "2.19 eV, 337% of their mean size (0.54 eV without RPBE)", "signs": "differ"}}, "rates": {"about": "By transition-state theory, at kT/h over the highest in free energy of the top and the two sides, with no tunnelling, diffusion or count of equivalent paths. Where two fragments meet, a constant is per site, and is to be multiplied by both coverages. The adsorbate's atoms vibrate harmonically on a rigid slab, with imaginary modes and those under 50 cm⁻¹ raised to that, which understates the entropy of what is loosely bound. They leave out the layer's own vibrations and the entropy of its arrangements. The products apart have no energy here, so no rise to them is counted.", "°C": [200, 300, 400], "forward": {"rev-vdW-DF2_zero_point_change_to_the_top_eV": -0.07, "rev-vdW-DF2_prefactor_over_the_top_at_300_°C_per_s": "8.2e+11", "log10_rate_constant_per_s": {"rev-vdW-DF2": [6.9, 7.9, 8.5], "r²SCAN+rVV10": [2.1, 3.9, 5.1], "optB88-vdW": [6.3, 7.3, 8.1], "RPBE": [-3.3, -0.6, 1.4], "range": [10.2, 8.5, 7.1], "range_without_RPBE": [4.8, 4.0, 3.4]}}, "from_the_gas": {"about": "Of an ideal gas that is trapped at every collision, and then either leaves or takes this step, on 15 sites a nm². It assumes a free way to where the path begins, which may be a ready hole in the layer, so the real chance may be orders of magnitude lower.", "collisions_per_site_and_s_at_10_Pa": [4900.0, 4500.0, 4100.0], "log10_chance_per_collision_if_the_way_in_is_free": {"rev-vdW-DF2": [-3.5, -3.6, -3.6], "r²SCAN+rVV10": [-7.9, -7.2, -6.7], "optB88-vdW": [-2.2, -2.5, -2.7], "RPBE": [-25.5, -21.8, -19.1], "range": [23.3, 19.3, 16.4], "range_without_RPBE": [5.7, 4.7, 4.0]}}}, "in_rev-vdW-DF2": {"apart": {"Si2Cl6*": "no bond to the slab"}, "along_the_path": {"before": {"eV_against_the_top_on_the_structures_mesh": -0.54, "parting_Si2–Si5_Å": 2.37, "bonded": "Cl to 1 Mo (×3); Si to 1 Si"}, "top": {"eV_against_the_top_on_the_structures_mesh": 0.0, "parting_Si2–Si5_Å": 3.03, "bonded": "Cl to 1 Mo (×3); Si to 1 Si; Cl to 1 Si"}, "after": {"eV_against_the_top_on_the_structures_mesh": -0.58, "parting_Si2–Si5_Å": 4.06, "bonded": "Cl to 1 Mo (×3); Si to 1 Si"}}, "at_the_top": {"bonds_to_the_slab_Å": {"Cl1–Mo(s)": [2.53], "Si2–Si(s)": [2.63], "Cl4–Mo(s)": [2.58], "Cl7–Mo(s)": [2.56], "Cl8–Si(s)": [2.56]}, "own_bonds_Å": {"Cl1–Si2": 2.23, "Si2–Cl3": 2.11, "Si2–Cl4": 2.23, "Si5–Cl6": 2.1, "Si5–Cl7": 2.38, "Si5–Cl8": 2.25}, "bader_charge_e": -1.0, "bader_charges_e": {"Cl1": -0.66, "Si2": 1.58, "Cl3": -0.7, "Cl4": -0.66, "Si5": 1.45, "Cl6": -0.7, "Cl7": -0.63, "Cl8": -0.68}, "work_function_eV": {"the_layer_alone": 5.27, "with_it": 5.48}, "wavenumbers_cm-1": "53i 38 52 57 76 84 90 96 102 123 127 130 145 168 174 203 222 239 243 295 327 355 460 466", "to_the_nearest_spectators_Å": ["Cl7–C(l) 3.25", "Cl1–C(l) 3.28", "Cl8–C(l) 3.46"], "structure_Å": "Cl1 0.00 0.00 2.02; Si2 1.66 -1.38 2.58; Cl3 1.20 -1.39 4.64; Cl4 0.73 -3.36 2.15; Si5 4.51 -1.34 3.60; Cl6 6.26 -2.14 4.45; Cl7 4.25 -3.12 2.05; Cl8 5.35 0.29 2.30; Mo(s) -0.03 -0.26 -0.50; Si(s) 2.37 -1.18 0.05; Mo(s) 0.81 -3.36 -0.43; Mo(s) 4.02 -3.11 -0.50; Si(s) 6.42 0.33 -0.03; C(l) 4.76 -6.30 1.56; C(l) -3.20 -0.56 1.57; C(l) 7.87 2.55 1.60"}}, "notes": ["Si2Cl6* is bound differently on the clean face (Cl to 1 Mo (×3)), so the two faces' values are of unlike states.", "The clean face's top is no saddle.", "In RPBE the reactant lies above the free molecule at this structure, so barriers and rates from that state mean little there."], "doubts": ["The barrier to getting through the layer from the gas has no estimate here, and may be what limits this step."], "run_times": ["a search for a fragment's layers with the learned potential PET-MAD (112 atoms): 2,717 s on 16 vCPUs (AMD EPYC).", "anneals by molecular dynamics, and relaxations with a learned potential, and not DFT (80 atoms): 145 s on one shared H100.", "relaxations with a learned potential, and not DFT (80 atoms): 2 s on one shared H100.", "rev-vdW-DF2 relaxation of a slab in our DFT code, 5 runs (80 atoms): 59 to 171 s each on 16 vCPUs (AMD EPYC, Intel Xeon).", "rev-vdW-DF2 single point on a slab in our DFT code, with a search for lower electronic states, 4 runs (80 to 88 atoms): 67 to 727 s each on 16 vCPUs (AMD EPYC, Intel Xeon).", "a search for a fragment's poses with the learned potential PET-MAD (80 atoms): 651 s on 16 vCPUs (AMD EPYC).", "a search for a step's saddles with the learned potential PET-MAD, 2 runs (80 to 88 atoms): 2,164 to 2,435 s each on 16 vCPUs (AMD EPYC).", "a search for a fragment's poses among spectators with the learned potential PET-MAD (88 atoms): 209 s on 16 vCPUs (AMD EPYC).", "rev-vdW-DF2 search for a saddle and its ends in our DFT code, with the learned potential PET-MAD choosing the steps (88 atoms): 532 s on 16 vCPUs (Intel Xeon).", "r²SCAN+rVV10 single point on a slab in our DFT code, with a search for lower electronic states, 2 runs (80 to 88 atoms): 138 to 565 s each on 16 vCPUs (AMD EPYC, Intel Xeon).", "optB88-vdW single point on a slab in our DFT code, with a search for lower electronic states, 2 runs (80 to 88 atoms): 58 to 60 s each on 16 vCPUs (AMD EPYC).", "RPBE single point on a slab in our DFT code, with a search for lower electronic states, 2 runs (80 to 88 atoms): 67 to 90 s each on 16 vCPUs (Intel Xeon).", "rev-vdW-DF2 force constants of an adsorbate by finite differences in our DFT code, 2 runs (88 atoms): 335 to 647 s each on 16 vCPUs (AMD EPYC, Intel Xeon)."]}